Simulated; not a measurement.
{"formula": "LaPd8P2", "space_group": "C2/m", "property": "relaxed structure and formation energy", "method": {"name": "r²SCAN", "program": "dft", "known_error": "On alloys and other crystals with few anions or none in our tests, it missed measured formation enthalpies by 0.05 eV per atom and volumes by 1.5% on average. Its competing phases and elements may have used any of our builds. Put on one zero, their energies agreed within 0.13 meV per atom in nine of ten, but about one magnetic run in fifty ended in another state."}, "notes": ["A learned potential took the relaxation's first steps, and DFT finished it. No distortion of lower symmetry was looked for, except any that an order of spins or orbitals brings, so the crystal may be unstable against one.", "The hull is built from a list of measured and predicted phases of these elements, in the same method. Most of those were relaxed by a learned potential and then loosely by DFT, which in a few left the potential's cell as it was.", "In our tests the cohesive energies of 22 transition metals missed by 0.4 eV per atom on average, and a compound carries its elements' errors in proportion.", "The states at the Fermi level are averaged over about 0.1 eV.", "A label such as Pd1 counts that element's sites, in the structure's order.", "The formation energy is relative to double hcp La, fcc Pd (ferromagnetic in r²SCAN, unlike the real metal; the moments lower that metal by about 10 meV per Pd atom) and black P (measured enthalpies usually start from red P or else from white P, which lies higher).", "Our list of phases has no other structure of this formula, so none was compared."], "values": {"formation_energy_eV_per_atom": -0.698, "energy_above_hull_meV_per_atom": 0, "cohesive_energy_eV_per_atom": 4.65, "band_gap_eV": 0.0, "states_at_fermi_level_per_eV_per_atom": 0.38, "unenhanced_sommerfeld_coefficient_mJ_per_K2_per_mol_of_atoms": 0.89, "density_g_per_cm3": 9.77, "volume_Å3_per_atom": 16.27, "magnetic_order": "none", "dimensions_of_bonding": 3, "is_polar": false, "nearest_neighbours_Å": {"Pd–P": 2.27, "La–Pd": 3.15}, "neighbours": {"La": "12 Pd at 3.15 to 3.31 Å and 4 P at 3.23 Å", "Pd1": "2 P at 2.37 Å (119° apart), 9 Pd at 2.76 to 2.98 Å and 1 La at 3.28 Å", "Pd2": "3 P (1 at 2.29 and 2 at 2.79 Å), 6 Pd (1 at 2.76, 4 at 2.83 and 1 at 2.86 Å) and 2 La at 3.15 Å", "Pd3": "1 P at 2.32 Å, 9 Pd at 2.77 to 3.01 Å and 2 La at 3.29 Å", "Pd4": "1 P at 2.27 Å, 10 Pd at 2.77 to 3.02 Å and 1 La at 3.31 Å", "P": "7 Pd (5 at 2.27 to 2.37 and 2 at 2.79 Å) and 2 La at 3.23 Å"}, "lowest_mixture_of_other_formulas": [{"formula": "La2Pd21P6", "space_group": "Fm-3m", "share_of_atoms": 0.791, "formation_energy_eV_per_atom": -0.677, "structure_is_from": "Alexandria"}, {"formula": "La2Pd8P", "space_group": "Amm2", "share_of_atoms": 0.183, "formation_energy_eV_per_atom": -0.81, "structure_is_from": "OQMD"}, {"formula": "La2Pd14P", "space_group": "P4/nmm", "share_of_atoms": 0.026, "formation_energy_eV_per_atom": -0.566, "structure_is_by_analogy": true}], "energy_above_that_mixture_meV_per_atom": 0}, "structure": {"cell": {"a": 11.889, "b": 4.09, "c": 9.321, "beta": 127.86}, "sites": [["La", "2a", 0, 0, 0], ["Pd", "4i", 0.0286, 0, 0.3733], ["Pd", "4i", 0.2616, 0, 0.9046], ["Pd", "4i", 0.321, 0, 0.6496], ["Pd", "4i", 0.34, 0, 0.3589], ["P", "4i", 0.4375, 0, 0.2118]], "relaxed_in": "r²SCAN", "before_relaxation": {"source": "a guess, made by putting other elements into a known structure and scaling its cell", "space_group": "C2/m", "cell": {"a": 11.973, "b": 4.101, "c": 9.348, "beta": 127.39}, "sites": [["La", "2a", 0, 0, 0], ["Pd", "4i", 0.0267, 0, 0.3696], ["Pd", "4i", 0.2658, 0, 0.9058], ["Pd", "4i", 0.321, 0, 0.6516], ["Pd", "4i", 0.34, 0, 0.3562], ["P", "4i", 0.4397, 0, 0.2078]]}}, "notes_on_the_results": {"notes": ["Through its 4 P, La shares edges with 2 La and 4 Pd, and corners with 20 Pd. Through its 2 P, Pd1 shares edges with 1 La and 1 Pd, and corners with 2 La and 10 Pd (Pd–P–Pd 74 to 146°). Through its 3 P, Pd2 shares edges with 1 La and 3 Pd, and corners with 4 La and 12 Pd (Pd–P–Pd 67 to 146°). Through their 1 P, Pd3 and Pd4 each share corners with 2 La and 6 Pd (Pd–P–Pd 67 to 133°).", "No lower state came from starting with parallel spins."]}, "run_times": {"relaxation_and_ground_state": ["The learned potential PET-MAD, first guess at the structure, which DFT may not use (11 atoms): 9 s on 4 vCPUs (AMD EPYC).", "r²SCAN single point, 2 runs (11 atoms): 15 s (180 k-points, light settings) and 20 s (48 k-points, spin-polarised) on 4 vCPUs (Intel Xeon).", "r²SCAN single point, 3 runs (11 atoms): from 7 s (180 k-points, spin-polarised, light settings) to 10 s (540 k-points) on 16 vCPUs (AMD EPYC), summing to 26 s.", "r²SCAN relaxation (11 atoms, 225 k-points, 6 steps): 13 s on 16 vCPUs (AMD EPYC).", "r²SCAN single point with band energies (11 atoms, 288 k-points, bands at 347 k-points): 20 s on 16 vCPUs (AMD EPYC).", "Together these used 19 vCPU-minutes."]}}